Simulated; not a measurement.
{"formula": "K3PtP2", "space_group": "C2/c", "property": "orbital make-up of the electronic states", "method": {"name": "r²SCAN+rVV10, with Löwdin's projections of the states", "program": "our DFT code", "known_error": "In our tests on 61 crystals, our DFT code and VASP agreed within 0.05 eV on a centre and 1 point on a share nine times in ten, but another choice of orbitals often changes a share by 10 to 60% of itself, and typically moves a centre by 0.1 eV, or by 0.3 for an early metal's d and 0.7 for a metal's p."}, "notes": ["Our DFT code projects the states on free atoms' orbitals, made orthogonal by Löwdin's method, and our own script averages over energy, so counts and shares are approximate.", "A shell's centre is the mean energy of the middle 80% of its filled states, over all its element's atoms, and its marks are the means around their 10% and 90% points. Its count includes its share of the bonds, so a formally empty shell has one too.", "Energies are from the Fermi level, and states are counted down to −12 eV, or −17 for K 3p and P 3p. A shell may have gaps between its marks, so its centre is a mean and needn't be a level. Weight in a distant band can pull a mark far out, and the centre too.", "Densities of states are of both spins, and are converged to about 5%, except beside narrow peaks and in dips. Those at the Fermi level are averaged over about 0.1 eV, so beside a steep edge they take in its tail.", "The empty d shell of K isn't projected on, though those of Ca, Sr and Ba are. So the other atoms' figures take in part of that weight, and can read up to about a fifth higher than they would beside one of those three.", "The rest of the states lies in shells that aren't named, such as most elements' outer s, or in no orbital, as between the atoms. Most metals' empty p shells aren't projected on, so their neighbours' counts and shares take in part of that weight.", "These states are calculated without spin–orbit coupling, which would split Pt 5d."], "caution": "The crystal's structure or ground state is in some doubt; see the notes after the results.", "structure": {"cell": {"a": 9.855, "b": 9.607, "c": 7.198, "beta": 89.32}, "sites": [["K", "4e", 0, 0.1147, 0.25], ["K", "8f", 0.1754, 0.4384, 0.4876], ["Pt", "4e", 0, 0.7699, 0.25], ["P", "8f", 0.2147, 0.236, 0.8575]], "relaxed_in": "r²SCAN+rVV10", "starting_structure": "a calculated one from the Alexandria database"}, "values": {"filled_shells": {"K 3p": {"electrons_per_atom": 6.0, "centre_eV": -15.19, "lower_mark_eV": -15.4, "upper_mark_eV": -15.0}, "Pt 5d": {"electrons_per_atom": 9.1, "centre_eV": -2.84, "lower_mark_eV": -4.5, "upper_mark_eV": -1.9}, "P 3p": {"electrons_per_atom": 4.0, "centre_eV": -3.02, "lower_mark_eV": -6.7, "upper_mark_eV": -0.7}}, "states_at_the_fermi_level_per_eV_per_atom": 0.13, "mean_states_per_eV_per_atom_in_ranges_from_the_fermi_level": {"−1.5 to 0 eV": 0.35, "−0.3 to 0 eV": 0.14, "0 to 0.3 eV": 0.17, "0 to 1.5 eV": 0.26}, "shares_at_the_fermi_level_percent": {"P 3p": 62, "Pt 5d": 19, "the rest": 18}, "states_at_the_fermi_level_per_eV_per_atom_of_its_element": {"Pt 5d": 0.16, "P 3p": 0.25}}, "ground_state": {"method": "r²SCAN+rVV10", "program": "our DFT code", "energy_above_hull_meV_per_atom": 48, "magnetic_order": "none"}, "notes_on_the_results": {"notes": ["Within 1.5 eV of the Fermi level the density of states, per eV and atom and averaged over about 0.1 eV, is highest (0.74) at −1.00 eV. It stays above half of that from −1.18 to −0.53 eV. Within 1.5 eV of the Fermi level it is lowest (0.068) at +0.85 eV.", "The remaining notes are on the crystal's structure and ground state.", "The ground state's bands, in r²SCAN+rVV10, touch or overlap only slightly, and that functional can close a real gap."]}, "run_times": {"this_property": ["Our DFT code, r²SCAN+rVV10 single point with density of states (12 atoms, 5×5×5 k-mesh, 900-point k-mesh for the density of states): 66 s on 16 vCPUs (Intel Xeon)."]}}